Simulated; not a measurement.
{"formula": "BiInSn2Br8", "space_group": "P-1", "property": "relaxed structure and formation energy", "method": {"name": "r²SCAN+rVV10", "program": "dft"}, "notes": ["A learned potential took the relaxation's first steps, and DFT finished it. No distortion of lower symmetry was looked for, except any that an order of spins or orbitals brings, so the crystal may be unstable against one.", "The values with spin–orbit coupling rest on a further run, with no atom moved. All the others leave it out. In our tests on four compounds of Pb, formation energies lay 0.12 eV per atom below measured enthalpies on average without the coupling, and 0.03 below with it.", "The hull is built from a list of measured and predicted phases of these elements, in the same method. Most of those were relaxed by a learned potential and then loosely by DFT, which in a few left the potential's cell as it was.", "Without spin–orbit coupling, which lowers free atoms of Tl, Pb, Bi and Po, the cohesive energy is too high.", "A label such as Br1 counts that element's sites, in the structure's order.", "Our list of phases has no other structure of this formula, so none was compared.", "Without spin–orbit coupling, the gap in r²SCAN+rVV10 of a compound of Pb, Bi or Po can be far wider than the real one, as it is in PbTe and Bi₂Te₃.", "With spin–orbit coupling a gap in r²SCAN+rVV10 is usually too narrow, so it needn't be nearer the real one than the gap without."], "structure": {"cell": {"a": 6.606, "b": 7.068, "c": 9.205, "alpha": 85.66, "beta": 87.16, "gamma": 89.85}, "sites": [["Bi", "1a", 0, 0, 0], ["In", "1b", 0, 0, 0.5], ["Sn", "2i", 0.5117, 0.5017, 0.7446], ["Br", "2i", 0.2463, 0.8413, 0.7761], ["Br", "2i", 0.2398, 0.3423, 0.9752], ["Br", "2i", 0.2661, 0.8595, 0.2219], ["Br", "2i", 0.2564, 0.373, 0.5512]], "relaxed_in": "r²SCAN+rVV10", "before_relaxation": {"source": "a calculated one from the Alexandria database", "space_group": "P-1", "cell": {"a": 6.937, "b": 7.291, "c": 9.153, "alpha": 87.67, "beta": 88.4, "gamma": 88.81}, "sites": [["Bi", "1a", 0, 0, 0], ["In", "1b", 0, 0, 0.5], ["Sn", "2i", 0.4918, 0.4902, 0.7482], ["Br", "2i", 0.2381, 0.8291, 0.7768], ["Br", "2i", 0.241, 0.324, 0.9815], ["Br", "2i", 0.2521, 0.8463, 0.2232], ["Br", "2i", 0.2791, 0.3565, 0.525]]}}, "values": {"formation_energy_eV_per_atom": -0.755, "energy_above_hull_meV_per_atom": 87, "cohesive_energy_eV_per_atom": 2.75, "band_gap_eV": 1.72, "gap_is_direct": false, "least_direct_gap_eV": 2.05, "density_g_per_cm3": 4.66, "volume_Å3_per_atom": 35.67, "magnetic_order": "none", "formation_energy_with_spin_orbit_eV_per_atom": -0.718, "band_gap_with_spin_orbit_eV": 1.11, "least_direct_gap_with_spin_orbit_eV": 1.37, "dimensions_of_bonding": 3, "is_polar": false, "nearest_neighbours_Å": {"Sn–Br": 2.72, "Bi–Br": 2.86, "In–Br": 3.21}, "neighbours": {"Bi": "6 Br (2 at 2.86 and 4 at 2.88 Å) [BiBr₆ octahedron, angles 87 to 93°]", "In": "6 Br (4 at 3.21 and 2 at 3.25 Å) [InBr₆ octahedron, angles 76 to 104°]", "Sn": "6 Br at 2.72 to 3.38 Å [SnBr₆ octahedron, uneven bonds, angles 79 to 110°]", "Br1 and Br3": "1 Bi at 2.86 to 2.88 Å, 1 Sn at 2.95 to 2.99 Å and 1 In at 3.21 to 3.25 Å", "Br2": "2 Sn at 2.88 and 3.38 Å and 1 Bi at 2.88 Å", "Br4": "2 Sn at 2.72 and 3.13 Å and 1 In at 3.21 Å"}, "lowest_mixture_of_other_formulas": [{"formula": "SnBr2", "space_group": "Pnma", "share_of_atoms": 0.5, "formation_energy_eV_per_atom": -0.832, "structure_is_from": "the Materials Project"}, {"formula": "InBr3", "space_group": "C2/m", "share_of_atoms": 0.333, "formation_energy_eV_per_atom": -1.007, "structure_is_from": "the Materials Project"}, {"formula": "BiBr3", "space_group": "C2/m", "share_of_atoms": 0.111, "formation_energy_eV_per_atom": -0.814, "structure_is_from": "the Materials Project"}, {"formula": "Bi", "share_of_atoms": 0.056}], "energy_above_that_mixture_meV_per_atom": 87}, "notes_on_the_results": {"notes": ["Through its 6 Br, Bi shares edges with 2 In, and corners with 8 Sn. Through its 6 Br, In shares edges with 2 Bi, and corners with 8 Sn. Through its 6 Br, Sn shares edges with 2 Sn, and corners with 4 Bi and 4 In.", "The formation energy is relative to rhombohedral Bi, fcc In, grey Sn and solid Br₂.", "No moments survive from a start with parallel spins.", "The band gap is indirect, from the zone-boundary point k = (0, 0, 0.5) to the zone-boundary point k = (0, 0.5, 0). The least direct gap lies at a point near k = (0.44, −0.05, 0.33). Here k is in the reciprocal axes of the conventional cell."], "on_the_method": {"known_error": "On compounds with a large volume per atom in our tests, it missed measured formation enthalpies by 0.06 eV per atom and volumes by 1.7% on average. Its competing phases and elements may have used any of our builds. Put on one zero, their energies agreed within 0.13 meV per atom in nine of ten, but about one magnetic run in fifty ended in another state."}}, "run_times": {"relaxation_and_ground_state": ["The learned potential PET-MAD, first guess at the structure, which DFT may not use (12 atoms): 11 s on 4 vCPUs (AMD EPYC).", "r²SCAN+rVV10 single point (12 atoms, 24 k-points, spin-polarised): 9 s on 16 vCPUs (Intel Xeon).", "r²SCAN+rVV10 single point (12 atoms, 18 k-points): 11 s on 4 vCPUs (Intel Xeon).", "r²SCAN+rVV10 relaxation, 2 runs (12 atoms): 15 s (96 k-points, 2 steps) and 18 s (24 k-points, 11 steps) on 16 vCPUs (Intel Xeon).", "r²SCAN+rVV10 single point with band energies, 3 runs (12 atoms, 24 k-points): from 7 s (bands at 30 k-points) to 10 s (bands at 113 k-points) on 16 vCPUs (Intel Xeon), summing to 26 s.", "r²SCAN+rVV10+SOC single point with band energies, 2 runs (12 atoms, 18 k-points): 18 s (with a search for the band edges over many further k-points) and 19 s (bands at 15 k-points) on 16 vCPUs (Intel Xeon).", "Together these used 29 vCPU-minutes."]}}